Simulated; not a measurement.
{"film": "organosilicate glass (SiCOH) with CH₂ as a quarter of its bridges", "guest": "Mo", "charge": "0", "method": "Plane-wave PAW DFT in our DFT code, at Γ, in fixed periodic cells with one added atom of the guest. Many starts were proposed by a learned potential, and r²SCAN found every structure here, with a cutoff of 330 eV, coarse grids and a held total spin. Energies are single points at those structures, with a free spin and the program's search for lower electronic states, in r²SCAN, r²SCAN+rVV10 and PBEsol at 570 eV, and in HSE06 and DD-PBE0 at 510 eV. (The cutoffs are smooth, and the program's warnings quote their upper ends, 10% higher.) Another method may prefer another site, spin or path than r²SCAN's. DD-PBE0 is PBE0 with 1/ε∞ of exact exchange, here 0.44. A full shell with a wide gap was tested for a magnetic state only in r²SCAN. There is no spin–orbit coupling, and no thermal or zero-point term. A cell's highest filled and lowest empty Kohn–Sham levels are given where they lie at the guest, shifted for its images, which can put them outside the gap.", "cells": "The film is modelled by 5 periodic cells, with no surface, which were chosen from 12 for a low energy and a wide gap. Each was built from chosen groups, with no dangling bond, by Wooten, Winer and Weaire's bond switching on our own rough springs, at a chosen 1.75 g/cm³, so its chemistry is assumed, and a deposited film has more defects. The learned potential PET-MAD-S 1.6 then relaxed each, with or without a brief anneal, and kept whichever of 50 or more local disturbances lowered it, and r²SCAN+rVV10 relaxed it to zero stress. This record uses 3 of them.", "check_against_measurements": "This film and charge haven't been checked. In the method's main check, which it missed, singly charged ions' barriers in SiO₂ and As₂Se₃ were about a quarter too low. Six looser comparisons were from 56% too low to 31% too high, and four disputed or doubtful measurements were missed by factors of 2 to 9.", "known_errors": "Cells' barriers scatter by a median 21% of their mean. A missed chain leaves a barrier too high, and a missed site too low. Searched twice as hard from another seed, 11 barriers under 2.8 eV moved by a mean of 7% (37% at worst). Higher ones are usually too high: 11 moved by a mean of 12% (39% at worst), mostly downwards. The RPA, at r²SCAN's structures, differed from 113 full shells' barriers by a mean of 4%, and VASP's r²SCAN from 14 barriers by 1%. In cells four times as large, 9 barriers at charge +1 moved by a mean of 1.4%, and 3 other saddles weren't found again. Real films have rarer and deeper traps, and other defects, than a few small cells do.", "film_alone": {"atoms_in_a_cell": {"Si": 32, "C": 16, "O": 48, "H": 32}, "density_g_per_cm3": 1.85, "r²SCAN_permittivity_at_Γ_as_a_median_of_three_cells": {"static": 3.51, "optical": 2.25}, "gap_at_Γ_eV": {"r²SCAN": 5.6, "r²SCAN+rVV10": 5.43, "PBEsol": 5.04, "HSE06": 6.34, "DD-PBE0": 8.67}}, "definitions": "A cell's barrier is the highest top on the lowest chain of hops found that takes the guest from its lowest site to a site at least 10 Å away, and counts from the lowest site. The search, in r²SCAN, pulled the guest from the low sites in many directions, ran elastic bands between some of them, converged the saddles that mattered, and relaxed to both sides of each. The other methods were run only at the first site and r²SCAN's one or two highest tops, so they can miss their own highest. It's that atom's own barrier, with no field and no other defect. The charge is the whole cell's, and the barrier has no correction for its images. The film's strain energy is that of its atoms as they stand, with the guest taken away, over the untouched film. Its lasting change compares the last site with the first, each emptied and relaxed. Two of the film's atoms count as bonded up to 0.33 Å over their covalent radii's sum, unless both are Si, Ge, B or P and they share two or more N, O or C neighbours. A bond is listed as broken or made only if their distance also changes by over 0.5 Å, and a metal's contacts with metals, Si or Ge aren't listed.", "this_charge's_mean_energy_over_the_stablest_at_mid-gap_eV": {"r²SCAN": 0.0, "HSE06": 0.17}, "mean_barrier_eV": {"r²SCAN": 2.48, "r²SCAN+rVV10": 2.48, "PBEsol": 2.39, "HSE06": 2.46, "DD-PBE0": 2.53}, "methods_spread_percent_of_r²SCAN's": 6, "methods_agree_on_the_cells'_order": false, "rates": {"about": "log₁₀ of the rate a second of such a move, from each method's mean barrier, with an assumed prefactor of 10¹³ a second, no field, and the film and the charge unchanged. An error of 0.2 eV is 1.5 powers of ten at 400 °C.", "100 °C": {"r²SCAN": -20.5, "r²SCAN+rVV10": -20.5, "PBEsol": -19.3, "HSE06": -20.2, "DD-PBE0": -21.2, "r²SCAN's_slowest_and_fastest_cells": [-22.5, -17.8]}, "400 °C": {"r²SCAN": -5.6, "r²SCAN+rVV10": -5.6, "PBEsol": -4.9, "HSE06": -5.4, "DD-PBE0": -5.9, "r²SCAN's_slowest_and_fastest_cells": [-6.7, -4.1]}}, "by_cell": {"cell 1": {"search": "5 paths that a learned potential proposed, 1076 pulls (420 of them drawing together atoms of the film that had lost a bond) and 16 bands met 521 sites and 96 converged saddles, in 50,391 force calls, of which the last 8,108 gained little or nothing.", "barrier_eV": {"r²SCAN": 2.54, "r²SCAN+rVV10": 2.51, "PBEsol": 2.3, "HSE06": 2.4, "DD-PBE0": 2.32}, "r²SCAN": {"lowest_site": {"film's_bonds_changed": {"broken": {"C–H": 5}, "made": {"C–H": 2}}, "neighbours_Å": "H 1.65, H 1.66, H 1.68, C 1.86, C 2.17, O 2.62", "guest's_Bader_charge_e": 1.56, "cell's_moment_μB": 0, "highest_filled_level": {"over_the_film's_valence_edge_eV": 0.59, "share_on_the_guest": 0.27}, "lowest_empty_level": {"over_the_film's_valence_edge_eV": 4.04, "share_on_the_guest": 0.43}, "film's_strain_energy_eV": 12.12, "atoms_within_3.6_Å_of_the_guest_xyz": "H -0.53 -1.57 0.02; H -1.01 -0.63 1.15; H -0.80 1.10 0.98; C 1.60 -0.57 0.76; C -0.77 -0.24 -2.01; H -1.82 -0.30 -1.67; O 0.09 2.25 -1.32; Si -0.39 1.42 -2.68; Si 1.93 -0.30 2.58; Si 2.89 -1.53 -0.16; H -2.87 1.26 1.12; O 0.89 0.76 3.26; O 2.99 -1.01 -1.69"}, "highest_top": {"distance_from_the_lowest_site_Å": 7.9, "film's_bonds_changed_since_then": {"broken": {"Si–C": 1, "C–H": 2}, "made": {"C–H": 4}}, "neighbours_Å": "H 1.68, C 1.81, H 2.32, Si 2.39, O 2.40, O 2.73", "guest's_Bader_charge_e": 0.85, "cell's_moment_μB": 0.0, "guest's_Hirshfeld_moment_μB": 0.07, "highest_filled_level": {"over_the_film's_valence_edge_eV": 2.93, "share_on_the_guest": 0.59}, "lowest_empty_level": {"over_the_film's_valence_edge_eV": 4.18, "share_on_the_guest": 0.51}, "film's_strain_energy_eV": 8.94, "atoms_within_3.6_Å_of_the_guest_xyz": "H 0.39 0.25 -1.61; C 0.54 -1.70 -0.32; H 0.78 2.11 -0.59; Si -1.87 -0.80 -1.26; O -1.62 1.44 1.03; Si -0.34 -2.26 1.31; O -0.13 -1.13 2.48; H 0.80 -2.59 -0.88; C 0.73 2.82 0.26; H 1.57 2.59 0.93; O -3.17 -0.36 -0.26; Si -0.85 2.90 1.24; Si -3.10 1.15 0.28; O -2.15 0.22 -2.58; O -1.87 -2.75 1.30"}, "hops": [{"top_eV": 2.45, "neighbours_at_the_top_Å": "H 1.66, H 1.73, O 2.23, C 2.32, O 2.38, H 2.43", "next_site_eV": 0.75, "neighbours_there_Å": "H 1.63, H 1.64, H 1.64, C 2.12, C 2.18, C 2.22", "guest_moves_Å": 4.2, "film's_largest_move_Å": 4.1, "lesser_sites_passed": 23}, {"top_eV": 2.52, "neighbours_at_the_top_Å": "H 1.63, H 1.66, C 1.73, Si 2.27, H 2.31", "next_site_eV": 0.53, "neighbours_there_Å": "H 1.67, H 1.68, C 1.74, O 2.35, O 2.65", "guest_moves_Å": 3.1, "film's_largest_move_Å": 5.3, "lesser_sites_passed": 11}, {"top_eV": 2.37, "top_is": "the highest point of a pull or a band, as no saddle converged", "neighbours_at_the_top_Å": "H 1.66, C 1.78, O 2.14, O 2.22", "next_site_eV": 0.28, "neighbours_there_Å": "H 1.70, C 1.72, O 2.30, O 2.42, Si 2.53", "guest_moves_Å": 0.9, "film's_largest_move_Å": 2.2, "lesser_sites_passed": 5}, {"top_eV": 1.47, "neighbours_at_the_top_Å": "C 1.85, O 2.32, O 2.40, Si 2.44, Si 2.56", "next_site_eV": 0.51, "neighbours_there_Å": "H 1.69, C 1.72, O 2.29, O 2.38, Si 2.53", "guest_moves_Å": 0.3, "film's_largest_move_Å": 3.6, "lesser_sites_passed": 1}, {"top_eV": 2.54, "neighbours_at_the_top_Å": "H 1.68, C 1.81, H 2.32, Si 2.39, O 2.40, O 2.73", "next_site_eV": 0.39, "neighbours_there_Å": "H 1.66, H 1.66, H 1.68, C 1.89, C 2.23, O 2.42", "guest_moves_Å": 3.0, "film's_largest_move_Å": 3.3, "lesser_sites_passed": 5}, {"top_eV": 1.32, "neighbours_at_the_top_Å": "H 1.68, H 1.69, C 1.82, H 2.28", "next_site_eV": 1.15, "neighbours_there_Å": "H 1.68, H 1.70, C 1.72, Si 2.44, O 2.65", "guest_moves_Å": 3.0, "film's_largest_move_Å": 4.2, "lesser_sites_passed": 1}], "film's_bonds_changed_at_the_end": {"broken": {"Si–C": 1, "C–H": 4}, "made": {"C–H": 5}}, "lasting_change_in_the_film_eV": -4.26}}, "cell 2": {"search": "9 paths that a learned potential proposed, 322 pulls (13 of them drawing together atoms of the film that had lost a bond) and 17 bands met 160 sites and 47 converged saddles, in 17,718 force calls, of which the last 4,583 gained little or nothing.", "barrier_eV": {"r²SCAN": 2.63, "r²SCAN+rVV10": 2.65, "PBEsol": 2.82, "HSE06": 2.63, "DD-PBE0": 2.7}, "r²SCAN": {"lowest_site": {"film's_bonds_changed": {"broken": {"C–H": 1}}, "neighbours_Å": "H 1.74, C 2.21, O 2.34, O 2.45", "guest's_Bader_charge_e": 1.06, "cell's_moment_μB": 4.0, "guest's_Hirshfeld_moment_μB": 3.51, "highest_filled_level": {"over_the_film's_valence_edge_eV": 2.33, "share_on_the_guest": 0.68}, "lowest_empty_level": {"over_the_film's_valence_edge_eV": 5.16, "share_on_the_guest": 0.56}, "film's_strain_energy_eV": 4.93, "atoms_within_3.6_Å_of_the_guest_xyz": "H 0.27 0.33 -1.68; C 1.85 0.91 0.78; O -2.04 -1.09 0.38; O -0.02 -0.28 2.43; H 2.56 0.06 0.76; H 0.15 -1.88 -2.03; Si 1.10 0.98 2.41; O -2.97 1.26 -0.21; H -1.69 -0.25 -2.77; Si -1.96 -2.62 1.02; O -0.66 -2.76 1.95; Si 0.22 -1.83 2.94; Si -3.45 -0.17 0.40; O 0.25 2.35 2.63; H 0.51 3.51 -0.02; Si 2.68 2.33 -0.02"}, "highest_top": {"distance_from_the_lowest_site_Å": 10.2, "film's_bonds_changed_since_then": "none", "neighbours_Å": "H 1.69, O 2.39, O 2.66", "guest's_Bader_charge_e": 1.14, "cell's_moment_μB": 4.0, "guest's_Hirshfeld_moment_μB": 3.78, "lowest_empty_level": {"over_the_film's_valence_edge_eV": 2.85, "share_on_the_guest": 0.58}, "film's_strain_energy_eV": 5.33, "atoms_within_3.6_Å_of_the_guest_xyz": "H -0.24 0.79 1.48; O 2.12 -0.73 -0.82; H 0.37 -1.62 1.97; O 1.98 1.73 -0.45; O -2.46 -1.50 0.68; H 0.63 -1.05 -2.84; Si 2.85 0.67 -1.31; C -0.06 -2.64 1.99; Si -1.58 -2.88 0.94"}, "hops": [{"top_eV": 2.49, "neighbours_at_the_top_Å": "H 1.71, H 2.19, O 2.26, O 2.44", "next_site_eV": 2.1, "neighbours_there_Å": "H 1.71, O 2.23, O 2.24, H 2.37", "guest_moves_Å": 5.3, "film's_largest_move_Å": 2.7, "lesser_sites_passed": 2}, {"top_eV": 2.46, "neighbours_at_the_top_Å": "H 1.70, O 2.26, O 2.45, O 2.72", "next_site_eV": 2.01, "neighbours_there_Å": "H 1.73, H 2.29, O 2.29, O 2.35, O 2.46", "guest_moves_Å": 2.3, "film's_largest_move_Å": 1.3, "lesser_sites_passed": 1}, {"top_eV": 2.61, "neighbours_at_the_top_Å": "H 1.70, O 2.17, H 2.39, O 2.47", "next_site_eV": 1.98, "neighbours_there_Å": "H 1.72, O 2.24, O 2.32", "guest_moves_Å": 4.0, "film's_largest_move_Å": 4.0, "lesser_sites_passed": 2}, {"top_eV": 2.57, "neighbours_at_the_top_Å": "H 1.69, O 2.23, O 2.77", "next_site_eV": 2.32, "neighbours_there_Å": "H 1.72, O 2.20, H 2.23, O 2.35", "guest_moves_Å": 1.9, "film's_largest_move_Å": 0.3, "lesser_sites_passed": 1}, {"top_eV": 2.63, "neighbours_at_the_top_Å": "H 1.69, O 2.39, O 2.66", "next_site_eV": 1.72, "neighbours_there_Å": "H 1.72, H 2.11, O 2.26, H 2.27, O 2.31", "guest_moves_Å": 3.7, "film's_largest_move_Å": 4.6}], "film's_bonds_changed_at_the_end": "none", "lasting_change_in_the_film_eV": 1.87}}, "cell 3": {"search": "10 paths that a learned potential proposed, 192 pulls (15 of them drawing together atoms of the film that had lost a bond) and 10 bands met 143 sites and 39 converged saddles, in 11,754 force calls, of which the last 3,869 gained little or nothing.", "barrier_eV": {"r²SCAN": 2.28, "r²SCAN+rVV10": 2.27, "PBEsol": 2.05, "HSE06": 2.36, "DD-PBE0": 2.58}, "r²SCAN": {"lowest_site": {"film's_bonds_changed": {"broken": {"C–H": 1}}, "neighbours_Å": "H 1.75, C 2.17, O 2.37", "guest's_Bader_charge_e": 1.01, "cell's_moment_μB": 4.0, "guest's_Hirshfeld_moment_μB": 3.66, "highest_filled_level": {"over_the_film's_valence_edge_eV": 2.26, "share_on_the_guest": 0.81}, "lowest_empty_level": {"over_the_film's_valence_edge_eV": 4.92, "share_on_the_guest": 0.44}, "film's_strain_energy_eV": 4.81, "atoms_within_3.6_Å_of_the_guest_xyz": "H -1.60 0.42 -0.56; C -0.34 -1.96 0.86; O 2.07 -0.83 0.80; H -0.31 -2.51 -0.09; Si 1.33 -2.15 1.61; H -2.35 1.59 1.03; O 0.50 1.35 -3.09; H -3.30 -0.93 0.63; O 2.42 2.59 0.45; Si -1.82 -2.54 1.74"}, "highest_top": {"distance_from_the_lowest_site_Å": 4.1, "film's_bonds_changed_since_then": {"made": {"C–H": 1}}, "neighbours_Å": "H 1.89, H 2.39, O 2.73", "guest's_Bader_charge_e": 0.44, "cell's_moment_μB": 4.0, "guest's_Hirshfeld_moment_μB": 3.61, "highest_filled_level": {"over_the_film's_valence_edge_eV": 3.87, "share_on_the_guest": 0.46}, "lowest_empty_level": {"over_the_film's_valence_edge_eV": 5.01, "share_on_the_guest": 0.4}, "film's_strain_energy_eV": 0.97, "atoms_within_3.6_Å_of_the_guest_xyz": "H -1.38 -1.11 -0.66; C -0.61 -1.85 -1.37; H 0.20 -2.26 -0.74; H -0.28 2.22 -1.48; O 1.22 2.21 1.06; H 1.39 1.69 -1.77; H -2.71 0.98 -0.12; H 1.18 -0.03 2.70; O 1.82 -0.96 -2.15; Si 0.33 -1.11 -2.80; C 0.76 2.56 -1.58; O -0.21 0.33 -3.36; H -2.30 0.56 2.52; H -0.13 -2.55 2.37; H -0.08 1.00 3.35"}, "hops": [{"top_eV": 1.87, "neighbours_at_the_top_Å": "H 1.85, H 2.32, O 2.54, O 2.77", "next_site_eV": 1.42, "neighbours_there_Å": "O 1.96, O 2.48, Si 2.48", "guest_moves_Å": 2.0, "film's_largest_move_Å": 2.1, "lesser_sites_passed": 3}, {"top_eV": 1.62, "neighbours_at_the_top_Å": "H 2.25, O 2.40", "next_site_eV": 0.16, "neighbours_there_Å": "H 1.74, C 2.16, O 2.47", "guest_moves_Å": 3.6, "film's_largest_move_Å": 2.2, "lesser_sites_passed": 4}, {"top_eV": 2.28, "neighbours_at_the_top_Å": "H 1.89, H 2.39, O 2.73", "next_site_eV": 0.23, "neighbours_there_Å": "H 1.71, C 2.19, O 2.36, O 2.47", "guest_moves_Å": 3.5, "film's_largest_move_Å": 2.0, "lesser_sites_passed": 2}, {"top_eV": 2.19, "neighbours_at_the_top_Å": "H 1.92, O 2.20", "next_site_eV": 0.72, "neighbours_there_Å": "O 1.98, Si 2.54, O 2.59, O 2.78", "guest_moves_Å": 3.3, "film's_largest_move_Å": 1.7, "lesser_sites_passed": 3}, {"top_eV": 2.24, "neighbours_at_the_top_Å": "O 2.29, O 2.35", "next_site_eV": 1.55, "neighbours_there_Å": "O 2.23, O 2.32", "guest_moves_Å": 1.8, "film's_largest_move_Å": 1.1, "lesser_sites_passed": 1}, {"top_eV": 0.95, "neighbours_at_the_top_Å": "O 2.76", "next_site_eV": 1.11, "neighbours_there_Å": "O 2.24", "guest_moves_Å": 2.9, "film's_largest_move_Å": 0.5, "lesser_sites_passed": 2}], "film's_bonds_changed_at_the_end": {"made": {"C–H": 1}}, "lasting_change_in_the_film_eV": 0.0}}}, "doubts": ["Some of these results are doubtful; see the notes after them."], "notes_on_the_results": {"doubts": ["At the highest top in cell 1, the state in DD-PBE0 has a moment of about 2 μB, but the structure was found with 0.", "In cell 2 the guest leaves the film damaged, so a lower way probably exists, which may be a collective one."]}, "run_times": ["further relaxations at one charge, in r²SCAN at the searches' cutoff, in our DFT code, 3 runs (129 atoms): 1,319 to 4,660 s each on 16 vCPUs (AMD EPYC, Intel Xeon).", "a stretch of the search for hops, in r²SCAN at the searches' cutoff, in our DFT code, 8 runs (129 atoms): 3,715 to 8,424 s each on 16 vCPUs (AMD EPYC, Intel Xeon).", "searches for saddles and their ends with a learned potential, and not DFT, 6 runs (129 atoms): 336 to 720 s each on one shared H100.", "saddles from proposed paths, in r²SCAN at the searches' cutoff, in our DFT code, 3 runs (129 atoms): 6,941 to 15,966 s each on 16 vCPUs (AMD EPYC, Intel Xeon).", "a stretch of the search for hops, in r²SCAN at the searches' cutoff, in our DFT code, 4 runs (129 atoms): 346 to 4,210 s each on one H100.", "single points in r²SCAN, with the search for lower states, in our DFT code, 11 runs (128 to 129 atoms): 46 to 2,801 s each on 8 vCPUs (AMD EPYC, AMD EPYC 9755, Intel Xeon).", "single points in r²SCAN, then r²SCAN+rVV10, then PBEsol, with the search for lower states, in our DFT code, 9 runs (129 atoms): 177 to 1,562 s each on 8 vCPUs (AMD EPYC, AMD EPYC 9755, Intel Xeon).", "single points in HSE06, then DD-PBE0, with the search for lower states, in our DFT code, 9 runs (129 atoms): 35 to 69 s each on one H100.", "relaxations of the film with the guest taken out, in r²SCAN at the searches' cutoff, in our DFT code, 3 runs (128 atoms): 426 to 1,303 s each on 4 vCPUs (AMD EPYC 9755, Intel Xeon).", "bands that could complete a lower chain, in r²SCAN at the searches' cutoff, in our DFT code (129 atoms): 266 s on one H100."]}